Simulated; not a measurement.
{"formula": "Y2Cu3AuGe4", "space_group": "P-4m2", "property": "Bader charges", "method": {"name": "r²SCAN, with Bader's analysis of the density", "program": "our DFT code", "known_error": "In our tests on over 100 crystals, our DFT code's and VASP's mean charges of an element differed by 0.01 e in the median, and by about 0.3 e at most, in perchlorates, where our DFT code's match a calculation with all the electrons."}, "notes": ["Sites are numbered by element in the order of the structure's list, and are given only where an element's atoms differ by 0.05 e or more.", "A Bader charge is not an oxidation state: in a salt it's usually smaller, and in an alloy it also counts how the atoms share the space.", "Our own script averages the atoms' charges, and gives any maximum of the density on a bond between two like atoms of a non-metal or metalloid to those atoms.", "Electrons between the atoms, as in an electride, count as an atom's unless the density has a maximum there.", "The values leave out spin–orbit coupling."], "values": {"mean_charges_e": {"Y": 1.75, "Cu": -0.29, "Au": -0.93, "Ge": -0.42}, "charges_of_unlike_sites_e": {"Cu1": -0.04, "Cu2": -0.41, "Ge1": -0.38, "Ge2": -0.39, "Ge3": -0.47}, "mean_basin_volumes_Å3": {"Y": 15.9, "Cu": 14.7, "Au": 22.3, "Ge": 19.2}}, "structure": {"cell": {"a": 4.137, "c": 10.229}, "sites": [["Y", "2g", 0, 0.5, 0.2523], ["Cu", "1a", 0, 0, 0], ["Cu", "2g", 0, 0.5, 0.6287], ["Au", "1b", 0.5, 0.5, 0], ["Ge", "1c", 0.5, 0.5, 0.5], ["Ge", "1d", 0, 0, 0.5], ["Ge", "2g", 0, 0.5, 0.8562]], "relaxed_in": "r²SCAN", "starting_structure": "a calculated one from the Alexandria database"}, "ground_state": {"method": "r²SCAN", "program": "our DFT code", "energy_above_hull_meV_per_atom": 60, "magnetic_order": "none"}, "run_times": {"this_property": ["Our DFT code, r²SCAN single point with Bader charges (10 atoms, 486 k-points): 34 s on 4 vCPUs (AMD EPYC)."]}}